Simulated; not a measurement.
{"formula": "Ag3Bi3TiSe8", "space_group": "R-3m", "property": "orbital make-up of the electronic states", "method": {"name": "r²SCAN+rVV10, with Löwdin's projections of the states", "program": "our DFT code", "known_error": "In our tests on 61 crystals, our DFT code and VASP agreed within 0.05 eV on a centre and 1 point on a share nine times in ten, but another choice of orbitals often changes a share by 10 to 60% of itself, and typically moves a centre by 0.1 eV, or by 0.3 for an early metal's d and 0.7 for a metal's p."}, "notes": ["Our DFT code projects the states on free atoms' orbitals, made orthogonal by Löwdin's method, and our own script averages over energy, so counts and shares are approximate.", "A shell's centre is the mean energy of the middle 80% of its filled states, over all its element's atoms, and its marks are the means around their 10% and 90% points. Its count includes its share of the bonds, so a formally empty shell has one too.", "Energies are from the valence-band top, and states are counted down to −12 eV, or −17 for Bi 6s, Bi 6p, Ti 3d and Se 4p. A shell may have gaps between its marks, so its centre is a mean and needn't be a level. Weight in a distant band can pull a mark far out, and the centre too.", "The shares of the highest filled and the lowest empty state are means over any states that are degenerate with them. Those within 0.3 eV can differ, since a flatter band nearby can outweigh that state.", "The rest of the states lies in shells that aren't named, such as most elements' outer s, or in no orbital, as between the atoms. Most metals' empty p shells aren't projected on, so their neighbours' counts and shares take in part of that weight.", "These states are calculated without spin–orbit coupling, which would split Bi 6p and Se 4p.", "The remaining notes are on the crystal's structure and ground state.", "r²SCAN+rVV10 puts Cu's and Ag's filled d levels too high, so such a compound's gap is typically 0.6 to 1.1 eV too narrow, and can close.", "With spin–orbit coupling a gap in r²SCAN+rVV10 is usually too narrow, so it needn't be nearer the real one than the gap without."], "values": {"filled_shells": {"Ag 4d": {"electrons_per_atom": 9.8, "centre_eV": -3.9, "lower_mark_eV": -4.9, "upper_mark_eV": -2.3}, "Bi 6s": {"electrons_per_atom": 2.0, "centre_eV": -10.87, "lower_mark_eV": -14.3, "upper_mark_eV": -4.4}, "Bi 6p": {"electrons_per_atom": 2.3, "centre_eV": null, "lower_mark_eV": null, "upper_mark_eV": -1.6}, "Ti 3d": {"electrons_per_atom": 2.5, "centre_eV": -2.85, "lower_mark_eV": -6.8, "upper_mark_eV": -0.9}, "Se 4p": {"electrons_per_atom": 4.7, "centre_eV": -3.12, "lower_mark_eV": -5.4, "upper_mark_eV": -1.1}}, "shares_within_0.3_eV_of_the_valence_band_top_percent": {"Se 4p": 67, "Ag 4d": 14, "Bi 6s": 8, "Ti 3d": 7, "Bi 6p": 3, "the rest": 2}, "shares_within_0.3_eV_of_the_conduction_band_bottom_percent": {"Ti 3d": 77, "Se 4p": 8, "Bi 6p": 8, "the rest": 7}, "shares_of_the_highest_filled_state_percent": {"Se 4p": 74, "Ag 4d": 15, "Bi 6s": 9, "the rest": 2}, "shares_of_the_lowest_empty_state_percent": {"Ti 3d": 83, "Bi 6p": 5, "Se 4p": 2, "the rest": 10}}, "structure": {"cell": {"a": 8.149, "c": 19.68}, "sites": [["Ag", "9d", 0.5, 0, 0.5], ["Bi", "9e", 0.5, 0, 0], ["Ti", "3a", 0, 0, 0], ["Se", "6c", 0, 0, 0.2435], ["Se", "18h", 0.15, 0.85, 0.0784]], "relaxed_in": "r²SCAN+rVV10", "starting_structure": "a calculated one from the Alexandria database"}, "ground_state": {"method": "r²SCAN+rVV10", "program": "our DFT code", "energy_above_hull_meV_per_atom": 38, "magnetic_order": "none"}, "notes_on_the_results": {"notes": ["Part of Bi 6p lies far down, among the s bands, which pull its lower mark down to −11.7 eV, and can pull its centre too, which comes out at −4.55 eV, so neither is given as a value."]}, "run_times": {"this_property": ["Our DFT code, r²SCAN+rVV10 single point with density of states (15 atoms, 5×5×5 k-mesh, 9×9×9 k-mesh for the density of states): 44 s on 16 vCPUs (AMD EPYC)."]}}